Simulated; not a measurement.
{"formula": "Mg3Ni2Ga", "space_group": "Fd-3m", "property": "Bader charges", "method": {"name": "r²SCAN, with Bader's analysis of the density", "program": "our DFT code", "known_error": "In our tests on over 100 crystals, our DFT code's and VASP's mean charges of an element differed by 0.01 e in the median, and by about 0.3 e at most, in perchlorates, where our DFT code's match a calculation with all the electrons."}, "notes": ["A Bader charge is not an oxidation state: in a salt it's usually smaller, and in an alloy it also counts how the atoms share the space.", "Our own script averages the atoms' charges, and gives any maximum of the density on a bond between two like atoms of a non-metal or metalloid to those atoms.", "Electrons between the atoms, as in an electride, count as an atom's unless the density has a maximum there."], "values": {"mean_charges_e": {"Mg": 1.43, "Ni": -1.94, "Ga": -0.43}, "mean_basin_volumes_Å3": {"Mg": 7.4, "Ni": 26.7, "Ga": 17.4}}, "structure": {"origin_choice": 2, "cell": {"a": 11.414}, "sites": [["Mg", "48f", 0.4293, 0.125, 0.125], ["Ni", "32e", 0.2057, 0.2057, 0.2057], ["Ga", "16c", 0, 0, 0]], "relaxed_in": "r²SCAN", "starting_structure": "a measured one from the Crystallography Open Database"}, "ground_state": {"method": "r²SCAN", "program": "our DFT code", "energy_above_hull_meV_per_atom": 0, "magnetic_order": "none"}, "run_times": {"this_property": ["Our DFT code, r²SCAN single point with Bader charges (24 atoms, 6×6×6 k-mesh): 60 s on 4 vCPUs (AMD EPYC)."]}}